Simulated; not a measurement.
{"formula": "Sr2CuO2I2", "space_group": "I4/mmm", "property": "lattice thermal conductivity", "of": {"temperature_K": 300}, "method": {"name": "the phonons' Boltzmann equation with three-phonon, four-phonon and isotope scattering but none by spins, and wave-like tunnelling between branches, on forces from r²SCAN+rVV10", "program": "The DFT code, phono3py 4.13 and FourPhonon 1.3, with our own scripts for the force constants", "known_error": "In our test of r²SCAN+rVV10 near 300 K on 14 crystals of layers or chains, and none of molecules, it was typically a factor of 1.4 from the measured value, and mostly too high. None of those was a metal or a magnet, or held hydrogen."}, "notes": ["The crystal is taken as perfectly ordered, and any mixing of its elements on one kind of site, as in a solid solution, would usually lower the conductivity, and greatly if their masses differ widely.", "The conductivity is a mean over directions, for the perfect lattice as it is at 0 K, whether or not that survives to this temperature.", "The force constants were fitted to the forces in 50 randomly displaced supercells, with Born charges found by perturbation theory with PBEsol+U, on the crystal as relaxed in that, with a U of 7 eV on Cu.", "Across weak bonds the value is the least sure: in three layered crystals, other random supercells moved it by 11 to 24%, and the ratio of the best direction to the worst by up to 37%.", "The strongest bonds set the cubic forces' share, which says little of a loosely held atom.", "The carriers' medians are weighted by the heat that each mode carries, and that of the free path needn't be the product of the other two. These medians follow whichever modes still carry the heat, so more scattering can raise them.", "The carriers' speed along a direction is only its part that way, and the figures that name no direction are of the mean.", "Branches are counted from the lowest at each wavevector.", "The phonons' mesh has 1,734 wavevectors, and a listed mode's share of the heat is that of all its equivalent wavevectors together. The modes nearest Γ also stand for the longer waves that the mesh misses, so their shares, and those of the lowest frequencies, depend on the mesh.", "Tunnelling between branches is in the conductivity, and is left out of the shares of the heat and of the medians.", "The heat capacity and the diffusivity too are the vibrations' alone.", "Wavevectors q are in the reciprocal axes of the conventional cell.", "The values leave out spin–orbit coupling.", "The remaining notes are on the crystal's structure and ground state.", "Without a U, the gap in r²SCAN+rVV10 of a compound with moments on an open d shell can be several times too narrow.", "r²SCAN+rVV10 can choose the wrong magnetic order, or give one to a crystal that really has none."], "structure": {"cell": {"a": 4.02, "c": 19.825}, "sites": [["Sr", "4e", 0, 0, 0.417], ["Cu", "2a", 0, 0, 0], ["O", "4c", 0, 0.5, 0], ["I", "4e", 0, 0, 0.1703]], "relaxed_in": "r²SCAN+rVV10", "starting_structure": "a calculated one from the Materials Project"}, "values": {"conductivity_W_per_m_K": 3.4, "conductivity_by_axis_W_per_m_K": {"a": 4.7, "b": 4.7, "c": 0.7}, "isotopically_pure_conductivity_W_per_m_K": 3.4, "conductivity_in_100_nm_grains_W_per_m_K": 2.4, "conductivity_by_axis_within_one_100_nm_grain_W_per_m_K": {"a": 3.5, "b": 3.5, "c": 0.37}, "frequency_below_which_heat_is_carried_in_100_nm_grains_cm-1": {"50%": 62, "90%": 225}, "percent_of_heat_by_the_lowest_three_branches_in_100_nm_grains": 54, "lattice_thermal_diffusivity_mm2_per_s": 2.0, "isochoric_heat_capacity_MJ_per_m3_K": 1.66, "heat_carriers": {"median_free_path_nm": 22, "median_speed_km_per_s": 2.1, "median_lifetime_ps": 9.8, "percent_of_heat_capacity_that_carries_half_the_heat": 1.8}, "heat_carriers_along_the_best_direction": {"median_speed_km_per_s": 1.8, "median_lifetime_ps": 9.2, "percent_of_heat_capacity_that_carries_half_the_heat": 1.3}, "heat_carriers_along_the_worst_direction": {"median_speed_km_per_s": 1.4, "median_lifetime_ps": 56, "percent_of_heat_capacity_that_carries_half_the_heat": 0.07}, "frequency_below_which_heat_is_carried_cm-1": {"50%": 46, "90%": 183}, "percent_of_heat_by_frequency_cm-1": {"0 to 50": 54, "50 to 100": 24, "100 to 150": 10, "150 to 200": 3, "200 to 250": 2, "250 to 300": 2, "over 300": 5}, "percent_of_heat_by_branch": {"1": 21, "2": 22, "3": 23, "4": 5, "5": 4, "6": 4, "7 to 21": 23}, "modes_that_carry_the_most_heat": [{"branch": 2, "at": "q = (1/17, 0, 0)", "equivalent_wavevectors": 4, "frequency_cm-1": 15, "speed_km_per_s": 3.0, "lifetime_ps": 160, "percent_of_heat": 4.4}, {"branch": 3, "at": "q = (1/17, 0, 1/3)", "equivalent_wavevectors": 8, "frequency_cm-1": 25, "speed_km_per_s": 4.0, "lifetime_ps": 39, "percent_of_heat": 3.8}, {"branch": 3, "at": "q = (1/17, 0, 0)", "equivalent_wavevectors": 4, "frequency_cm-1": 22, "speed_km_per_s": 4.5, "lifetime_ps": 43, "percent_of_heat": 2.8}, {"branch": 2, "at": "q = (1/17, 0, 1/3)", "equivalent_wavevectors": 8, "frequency_cm-1": 18, "speed_km_per_s": 2.6, "lifetime_ps": 54, "percent_of_heat": 2.3}, {"branch": 3, "at": "q = (1/17, 1/17, 1/3)", "equivalent_wavevectors": 8, "frequency_cm-1": 35, "speed_km_per_s": 4.2, "lifetime_ps": 19, "percent_of_heat": 1.8}, {"branch": 1, "at": "q = (1/17, 0, 1/3)", "equivalent_wavevectors": 8, "frequency_cm-1": 13, "speed_km_per_s": 1.7, "lifetime_ps": 84, "percent_of_heat": 1.4}, {"branch": 3, "at": "q = (0, 0, 1/3)", "equivalent_wavevectors": 2, "frequency_cm-1": 13, "speed_km_per_s": 2.2, "lifetime_ps": 140, "percent_of_heat": 1.4}, {"branch": 1, "at": "q = (1/17, 0, 0)", "equivalent_wavevectors": 4, "frequency_cm-1": 8, "speed_km_per_s": 1.8, "lifetime_ps": 120, "percent_of_heat": 1.3}], "heat_capacity_weighted_anharmonic_linewidth_percent_of_frequency": 2.9, "cubic_forces_at_classical_thermal_displacements_percent_of_harmonic": 18, "four_phonon_percent_of_heat_carrying_phonons_scattering": 5, "tunnelling_percent_of_conductivity": 3}, "ground_state": {"method": "r²SCAN+rVV10", "program": "dft", "energy_above_hull_meV_per_atom": 0, "magnetic_order": "antiferromagnetic"}, "notes_on_the_results": {"notes": ["The forces are those of the antiferromagnetic state that was calculated, at 0 K. Its spins then have less symmetry than the crystal, so the fit averages the force constants over their domains, and misses the harmonic forces by 1.3%. Heat that the spins carry is left out, and so is their scattering of phonons. That scattering would lower the lattice's part, above all where the spins are disordered. In our test at 300 K, MnF₂, MnO and MnTe, and NiO and Fe₂O₃ with a U, came out at 0.7 to 1.4 times their measured conductivities, but Cr₂O₃ at 3.4 times.", "The conductivity would be 5% higher without four-phonon scattering, and 2% lower in the relaxation-time approximation.", "Our own correction for the longest sound waves, which phono3py's mesh samples poorly, gives 9% of the conductivity.", "The grains' walls are taken to scatter every phonon. The conductivity in grains includes 0.10 W/(m K) of tunnelling, which was calculated again with the walls' scattering added to the modes' widths. The values by axis within one grain include tunnelling.", "By the fitted force constants, the lowest optical mode at Γ is 56 cm⁻¹, moving the atoms mostly perpendicular to c, with 81% of its kinetic energy on I and 19% on Sr; and the lowest mode of the waves that double the cell, at the zone-boundary point q = (0, 0, 1), is 21 cm⁻¹, moving the atoms mostly perpendicular to c, with 43% of its kinetic energy on I, 36% on Sr and 14% on Cu. Under 40 cm⁻¹ the fit can be off by tens of cm⁻¹, and can hide a weak instability. A mode can be low because its atoms are heavy, so these shares needn't show which atom is held most loosely.", "A separate calculation of its harmonic spectrum, by frozen waves, found no imaginary mode at its own wavevectors."]}, "run_times": {"this_property": ["Drawing of randomly displaced supercells: 1 s on 4 vCPUs (AMD EPYC).", "r²SCAN+rVV10 single point, 54 runs (spin-polarised): from 18 s (42 atoms, 6 k-points) to 92 s (70 atoms, 12 k-points) on 16 vCPUs (AMD EPYC), summing to 32 min.", "PBEsol+U single point, 5 runs (14 atoms, spin-polarised): from 7 s (24 k-points, light settings) to 24 s (160 k-points) on 4 vCPUs (AMD EPYC), summing to 64 s.", "PBEsol+U search for the lowest filling of the orbitals, 2 runs (14 atoms, 15 k-points, spin-polarised, light settings): 5 to 8 s each on 4 vCPUs (AMD EPYC).", "PBEsol+U relaxation, 2 runs (14 atoms, spin-polarised): 10 s (128 k-points, 2 steps) and 15 s (75 k-points, 7 steps) on 16 vCPUs (AMD EPYC).", "PBEsol+U single point with band energies, 4 runs (14 atoms, 128 k-points, spin-polarised): from 12 s (bands at 15 k-points) to 21 s (bands at 83 k-points) on 16 vCPUs (AMD EPYC), summing to 64 s.", "PBEsol+U single point with band energies (14 atoms, 128 k-points, bands at 8 k-points, spin-polarised): 20 s on 4 vCPUs (AMD EPYC).", "PBEsol+U DFPT permittivity and Born charges with their ground state (14 atoms, 128 k-points, further k-points of its own for the field's response, spin-polarised): 70 s on 16 vCPUs (AMD EPYC).", "phono3py and FourPhonon, phonon Boltzmann transport with three-phonon scattering and randomly sampled four-phonon processes, after a fit of force constants to given forces (7 atoms, 1,734 three-phonon q-points): 2.4 min on 16 vCPUs (AMD EPYC).", "Together these used 10 vCPU-hours."]}}